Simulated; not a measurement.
{"formula": "AcBi3S6", "space_group": "P2_1/m", "property": "point defect", "of": {"defect": "interstitial H"}, "method": {"name": "DD-RSH-CAM supercell at one k-point, with the atoms held where r²SCAN+rVV10 left them after a search in PBEsol, and corrected for its size", "program": "VASP 6.6.1, with our DFT code for the band gap and the permittivities, and pydefect 0.10.1 for the correction", "known_error": "Hydrogen's levels were 0.13 eV from measured ones on average in eight semiconductors."}, "notes": ["Charges from +1 to −1 were calculated, in a supercell of 60 atoms whose images lie 11.6 Å apart. There, at one mean-value k-point, away from Γ, VASP relaxed eleven defect structures with PBEsol, and then, with r²SCAN+rVV10, the best at each charge that the defect held. A relaxation stops, often at its first step in the second functional, once it is predicted to gain under 4 meV more in the first or 8 meV in the second, and that gain is counted. One that runs out of steps may have up to 50 meV left. The size correction (after Kumagai and Oba) uses a static permittivity of 22 to 51 by axis.", "Only its likeliest places were calculated, so a lower one may have been missed. Only the nearest neighbours are listed, so longer bonds may be left out.", "The remaining notes are on the crystal's structure and ground state.", "Without spin–orbit coupling, the gap in r²SCAN+rVV10 of a compound of Pb, Bi or Po can be far wider than the real one, as it is in PbTe and Bi₂Te₃.", "With spin–orbit coupling a gap in r²SCAN+rVV10 is usually too narrow, so it needn't be nearer the real one than the gap without."], "values": {"host_band_gap_eV": 2.1, "stable_charges": [1, -1], "transition_levels": [{"charges": "+1/-1", "above_valence_band_eV": 1.73, "below_conduction_band_eV": 0.37}]}, "structure": {"cell": {"a": 11.604, "b": 4.088, "c": 11.766, "beta": 107.63}, "sites": [["Bi", "2e", 0.0551, 0.25, 0.1645], ["Bi", "2e", 0.3445, 0.25, 0.9042], ["Bi", "2e", 0.814, 0.25, 0.5206], ["Ac", "2e", 0.4545, 0.25, 0.3059], ["S", "2e", 0.0256, 0.25, 0.3835], ["S", "2e", 0.0996, 0.25, 0.9259], ["S", "2e", 0.3816, 0.25, 0.5353], ["S", "2e", 0.5745, 0.25, 0.8969], ["S", "2e", 0.6994, 0.25, 0.2486], ["S", "2e", 0.7572, 0.25, 0.7247]], "relaxed_in": "r²SCAN+rVV10", "starting_structure": "a calculated one from the Open Quantum Materials Database"}, "ground_state": {"method": "r²SCAN+rVV10", "program": "our DFT code", "energy_above_hull_meV_per_atom": 0, "magnetic_order": "none"}, "notes_on_the_results": {"notes": ["VASP then ran DD-RSH-CAM on two of the defect's structures and on the perfect cell, with the atoms held. Those are the states that were stable in r²SCAN or might become so, and the hybrid hasn't tested any other charge. The valence-band top is the perfect cell's highest level, moved by r²SCAN's step from its k-point to the true top, and the gap of 2.1 eV is DD-RSH-CAM's by our DFT code. These values leave out spin–orbit coupling, which narrows the ground state's gap by 0.62 eV. DD-RSH-CAM's share of exact exchange falls from 100% at short range to 11% at long range, which is the inverse of the crystal's electronic permittivity, and is half way between at 0.4 Å.", "As the Fermi level rises through the gap, the defect's charge goes from +1 to −1. (+1/−1) lies 1.73 eV above the valence-band top and 0.37 eV below the conduction-band bottom. It takes more than one electron at once (negative U), and there the charge 0 lies 0.37 eV higher by a hydrogen-like estimate.", "Counting from the valence-band top, the study from r²SCAN+rVV10's energies, in HSE06's gap of 2.0 eV, has (+1/−1) at 1.58 eV. That puts (+1/−1) 0.46 eV below HSE06's conduction-band bottom.", "At a charge of +1, it has 1 S at 1.35 Å. At a charge of −1, it has 1 Bi at 1.99 Å and 1 Ac at 2.43 Å."]}, "run_times": {"this_property": ["Our DFT code, r²SCAN DFPT permittivity and Born charges with their ground state, 2 runs (20 atoms): 13 min (36 k-points, 144-point k-mesh for the field's response in a reduced basis) and 20 min (120 k-points, 384-point k-mesh for the field's response in a reduced basis) on 16 vCPUs (Intel Xeon).", "Our DFT code, RPA@r²SCAN dielectric matrix at one q-point with its ground state (20 atoms, 2 k-points, 2,219 empty bands, 100 eV screening cutoff): 94 s on 16 vCPUs (AMD EPYC).", "Our DFT code, DD-RSH-CAM single point (20 atoms, 15 k-points): 3.0 min on 16 vCPUs (Intel Xeon).", "Our DFT code, DD-RSH-CAM's screened stand-in single point with band energies (20 atoms, 15 k-points, bands at 3 k-points): 3.7 min on 32 vCPUs (Intel Xeon).", "Our DFT code, r²SCAN single point, 2 runs (20 atoms): 63 s (18 k-points) and 72 s (84 k-points) on 4 vCPUs (Intel Xeon).", "Our DFT code, r²SCAN single point with band energies, 3 runs (20 atoms, 18 k-points): from 47 s (bands at 35 k-points) to 75 s (bands at 67 k-points) on 4 vCPUs (Intel Xeon), summing to 3.2 min.", "Our DFT code, r²SCAN single point with band energies (20 atoms, 48 k-points, bands at 4 k-points): 26 s on 16 vCPUs (Intel Xeon).", "Our DFT code, HSE06 single point with band energies (20 atoms, 15 k-points, bands at 3 k-points): 1.9 min on 32 vCPUs (Intel Xeon).", "Our DFT code, r²SCAN DFPT Γ-point phonons, permittivity and Born charges with their ground state (20 atoms, 36 k-points, 144-point k-mesh for the field's response in a reduced basis): 36 min on 16 vCPUs (Intel Xeon).", "pydefect, finite-size charge corrections, 13 runs: 2 to 3 s each on 4 vCPUs (AMD EPYC), summing to 29 s.", "Its runs, timed or not, include those on the perfect crystal, and the semilocal search for the defect's structures."]}}